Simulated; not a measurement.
{"formula": "Y2MgIr4Sn3", "space_group": "P-4m2", "property": "relaxed structure and formation energy", "method": {"name": "r²SCAN", "program": "our DFT code", "known_error": "On alloys and other crystals with few anions or none in our tests, it missed measured formation enthalpies by 0.05 eV per atom and volumes by 1.5% on average. Its competing phases and elements may have used any of our builds. Put on one zero, their energies agreed within 0.13 meV per atom in nine of ten, but about one magnetic run in fifty ended in another state."}, "notes": ["A learned potential took the relaxation's first steps, and DFT finished it. No distortion of lower symmetry was looked for, except any that an order of spins or orbitals brings, so the crystal may be unstable against one.", "The values with spin–orbit coupling rest on a further run, with no atom moved. All the others leave it out. In our tests on six compounds, our DFT code and VASP differed by 0.01 eV per atom on average in the coupling's effect on the formation energy.", "The hull is built from a list of measured and predicted phases of these elements, in the same method. Most of those were relaxed by a learned potential and then loosely by DFT, which in a few left the potential's cell as it was.", "In our tests the cohesive energies of 22 transition metals missed by 0.4 eV per atom on average, and a compound carries its elements' errors in proportion.", "The states at the Fermi level are averaged over about 0.1 eV.", "A label such as Ir1 counts that element's sites, in the structure's order.", "The formation energy is relative to hcp Y (ferromagnetic in r²SCAN, unlike the real metal; the moments lower that metal by about 40 meV per Y atom), hcp Mg, fcc Ir and grey Sn.", "Our list of phases has no other structure of this formula, so none was compared.", "r²SCAN puts grey tin, the reference for Sn, about 0.1 eV per atom too far below white tin, the metal (against the real difference in Mehl et al., arXiv:2010.07168). So a metal's formation energy can be about 0.1 eV too high for each Sn atom, as our fit to measured intermetallics also finds, with a wide scatter. That changes its energy above the hull only where elemental Sn is a competing phase."], "values": {"formation_energy_eV_per_atom": -0.585, "energy_above_hull_meV_per_atom": 120, "cohesive_energy_eV_per_atom": 5.41, "band_gap_eV": 0.0, "states_at_fermi_level_per_eV_per_atom": 0.5, "unenhanced_sommerfeld_coefficient_mJ_per_K2_per_mol_of_atoms": 1.19, "density_g_per_cm3": 10.74, "volume_Å3_per_atom": 20.52, "magnetic_order": "none", "formation_energy_with_spin_orbit_eV_per_atom": -0.567, "band_gap_with_spin_orbit_eV": 0.0, "states_at_fermi_level_with_spin_orbit_per_eV_per_atom": 0.52, "dimensions_of_bonding": 3, "is_polar": false, "nearest_neighbours_Å": {"Ir–Sn": 2.57, "Mg–Ir": 2.68, "Y–Ir": 3.24}, "neighbours": {"Y": "8 Ir (4 at 3.24 and 4 at 3.54 Å), 6 Sn (4 at 3.28 and 2 at 3.58 Å) and 2 Mg at 3.58 Å", "Mg": "4 Ir at 2.68 Å, 4 Sn at 2.99 Å and 4 Y at 3.58 Å [distorted cuboctahedron]", "Ir1 and Ir2": "4 Sn at 2.60 Å, 4 Ir at 2.99 Å and 4 Y at 3.54 Å", "Ir3": "3 Sn (1 at 2.57 and 2 at 2.68 Å), 2 Mg at 2.68 Å and 4 Y at 3.24 Å", "Sn1": "4 Ir at 2.68 Å, 4 Mg at 2.99 Å and 4 Y at 3.58 Å [distorted cuboctahedron]", "Sn2": "5 Ir (1 at 2.57 and 4 at 2.60 Å) and 4 Y at 3.28 Å"}, "lowest_mixture_of_other_formulas": [{"formula": "YIrSn", "space_group": "P-62m", "share_of_atoms": 0.375, "formation_energy_eV_per_atom": -0.91, "structure_is_by_analogy": true}, {"formula": "Mg2Ir3Sn", "space_group": "P-3m1", "share_of_atoms": 0.3, "formation_energy_eV_per_atom": -0.427, "structure_is_by_analogy": true}, {"formula": "Y2Ir3Sn5", "space_group": "Cmc2_1", "share_of_atoms": 0.25, "formation_energy_eV_per_atom": -0.681, "structure_is_by_analogy": true}, {"formula": "YIr2", "space_group": "Fd-3m", "share_of_atoms": 0.075, "formation_energy_eV_per_atom": -0.872, "structure_is_from": "the Materials Project"}], "energy_above_that_mixture_meV_per_atom": 120}, "structure": {"cell": {"a": 4.234, "c": 11.443}, "sites": [["Y", "2g", 0, 0.5, 0.2524], ["Mg", "1a", 0, 0, 0], ["Ir", "1c", 0.5, 0.5, 0.5], ["Ir", "1d", 0, 0, 0.5], ["Ir", "2g", 0, 0.5, 0.8562], ["Sn", "1b", 0.5, 0.5, 0], ["Sn", "2g", 0, 0.5, 0.6313]], "relaxed_in": "r²SCAN", "before_relaxation": {"source": "a guess, made by putting other elements into a known structure and scaling its cell", "space_group": "P-4m2", "cell": {"a": 4.323, "c": 11.066}, "sites": [["Y", "2g", 0, 0.5, 0.2531], ["Mg", "1a", 0, 0, 0], ["Ir", "1c", 0.5, 0.5, 0.5], ["Ir", "1d", 0, 0, 0.5], ["Ir", "2g", 0, 0.5, 0.8563], ["Sn", "1b", 0.5, 0.5, 0], ["Sn", "2g", 0, 0.5, 0.6252]]}}, "notes_on_the_results": {"notes": ["No lower state came from starting with parallel or opposed spins."]}, "run_times": {"relaxation_and_ground_state": ["The learned potential PET-MAD, first guess at the structure, which DFT may not use (10 atoms): 15 s on 4 vCPUs (AMD EPYC).", "Our DFT code, r²SCAN single point, 10 runs: from 13 s (10 atoms, 144 k-points, light settings) to 58 s (20 atoms, 72 k-points, spin-polarised, light settings) on 4 vCPUs (AMD EPYC), summing to 4.7 min.", "Our DFT code, r²SCAN single point (20 atoms, 72 k-points, spin-polarised, light settings): 28 s on 16 vCPUs (AMD EPYC).", "Our DFT code, r²SCAN relaxation, 2 runs (10 atoms): 13 s (196 k-points, 6 steps) and 17 s (384 k-points, 5 steps) on 16 vCPUs (AMD EPYC).", "Our DFT code, r²SCAN single point with band energies (10 atoms, 256 k-points, bands at 121 k-points): 18 s on 16 vCPUs (AMD EPYC).", "Our DFT code, r²SCAN single point with density of states (10 atoms, 147 k-points, 1,176-point k-mesh for the density of states): 12 s on 16 vCPUs (AMD EPYC).", "Our DFT code, r²SCAN+SOC single point with density of states (10 atoms, 147 k-points, 1,176-point k-mesh for the density of states): 43 s on 16 vCPUs (AMD EPYC).", "Together these used 55 vCPU-minutes."]}}